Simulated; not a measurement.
{"formula": "Ba3Pd2", "space_group": "R-3", "property": "Bader charges", "method": {"name": "r²SCAN, with Bader's analysis of the density", "program": "our DFT code", "known_error": "In our tests on over 100 crystals, our DFT code's and VASP's mean charges of an element differed by 0.01 e in the median, and by about 0.3 e at most, in perchlorates, where our DFT code's match a calculation with all the electrons."}, "notes": ["Sites are numbered by element in the order of the structure's list, and are given only where an element's atoms differ by 0.05 e or more.", "A Bader charge is not an oxidation state: in a salt it's usually smaller, and in an alloy it also counts how the atoms share the space.", "Our own script averages the atoms' charges, and gives any maximum of the density on a bond between two like atoms of a non-metal or metalloid to those atoms.", "Electrons between the atoms, as in an electride, count as an atom's unless the density has a maximum there."], "values": {"mean_charges_e": {"Ba": 0.98, "Pd": -1.46}, "charges_of_unlike_sites_e": {"Ba1": 1.04, "Ba2": 1.04, "Ba3": 0.95}, "mean_basin_volumes_Å3": {"Ba": 34.6, "Pd": 37.3}}, "structure": {"cell": {"a": 9.983, "c": 18.636}, "sites": [["Ba", "3a", 0, 0, 0], ["Ba", "6c", 0, 0, 0.205], ["Ba", "18f", 0.0237, 0.2723, 0.5921], ["Pd", "18f", 0.0258, 0.5988, 0.5632]], "relaxed_in": "r²SCAN", "starting_structure": "a calculated one from the Open Quantum Materials Database"}, "ground_state": {"method": "r²SCAN", "program": "our DFT code", "energy_above_hull_meV_per_atom": 6, "magnetic_order": "none"}, "run_times": {"this_property": ["Our DFT code, r²SCAN single point with Bader charges (15 atoms, 175 k-points): 17 s on 16 vCPUs (AMD EPYC)."]}}